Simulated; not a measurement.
{"formula": "Rb3TlCe3Se8", "space_group": "R-3m", "property": "relaxed structure and formation energy", "method": {"name": "r²SCAN+rVV10", "program": "dft", "known_error": "On compounds with a large volume per atom in our tests, it missed measured formation enthalpies by 0.06 eV per atom and volumes by 1.7% on average. Its competing phases and elements may have used any of our builds. Put on one zero, their energies agreed within 0.13 meV per atom in nine of ten, but about one magnetic run in fifty ended in another state."}, "notes": ["A learned potential took the relaxation's first steps, and DFT finished it. No distortion of lower symmetry was looked for, except any that an order of spins or orbitals brings, so the crystal may be unstable against one.", "The values with spin–orbit coupling rest on a further run, with no atom moved and the spins started along c. All the others leave it out.", "The hull is built from a list of measured and predicted phases of these elements, in the same method. Most of those were relaxed by a learned potential and then loosely by DFT, which in a few left the potential's cell as it was.", "Without spin–orbit coupling, which lowers free atoms of Tl, Pb, Bi and Po, the cohesive energy is too high.", "The states at the Fermi level are averaged over about 0.1 eV.", "A label such as Se1 counts that element's sites, in the structure's order.", "The formation energy is relative to bcc Rb, hcp Tl, fcc Ce and trigonal Se.", "Our list of phases has no other structure of this formula, so none was compared.", "r²SCAN leaves the 4f electron of trivalent Ce at the Fermi level, which can make an insulator a metal. A partly filled 4f shell has several states in r²SCAN, and a calculation can end in one that is up to 0.1 eV per atom above the lowest.", "r²SCAN+rVV10 can give a metal moments that are too large, or that the real one lacks, and can choose the wrong order.", "The moment on Ce is the spin alone, without the orbital moment, which opposes the spin and is usually larger."], "caution": "Some of these results are doubtful; see the notes after them.", "structure": {"cell": {"a": 8.519, "c": 23.939}, "sites": [["Rb", "9d", 0.5, 0, 0.5], ["Tl", "3a", 0, 0, 0], ["Ce", "9e", 0.5, 0, 0], ["Se", "6c", 0, 0, 0.2664], ["Se", "18h", 0.1645, 0.8355, 0.6004]], "relaxed_in": "r²SCAN+rVV10", "before_relaxation": {"source": "a calculated one from the Alexandria database", "space_group": "R-3m", "cell": {"a": 8.701, "c": 23.852}, "sites": [["Rb", "9d", 0.5, 0, 0.5], ["Tl", "3a", 0, 0, 0], ["Ce", "9e", 0.5, 0, 0], ["Se", "6c", 0, 0, 0.2674], ["Se", "18h", 0.1542, 0.8458, 0.6015]]}}, "values": {"formation_energy_eV_per_atom": -1.607, "energy_above_hull_meV_per_atom": 72, "cohesive_energy_eV_per_atom": 4.24, "band_gap_eV": 0.0, "states_at_fermi_level_per_eV_per_atom": 1.1, "unenhanced_sommerfeld_coefficient_mJ_per_K2_per_mol_of_atoms": 2.59, "density_g_per_cm3": 5.01, "volume_Å3_per_atom": 33.43, "magnetic_order": "ferromagnetic", "kind_of_order_is_decided_in_this_method": false, "net_moment_μB_per_formula_unit": 1.73, "formation_energy_with_spin_orbit_eV_per_atom": -1.604, "band_gap_with_spin_orbit_eV": 0.0, "states_at_fermi_level_with_spin_orbit_per_eV_per_atom": 1.09, "dimensions_of_bonding": 3, "is_polar": false, "nearest_neighbours_Å": {"Ce–Se": 2.91, "Tl–Se": 2.95, "Rb–Se": 3.43}, "neighbours": {"Rb": "6 Se (2 at 3.43 and 4 at 3.45 Å) [RbSe₆ octahedron, angles 77 to 103°]", "Tl": "6 Se at 2.95 Å [TlSe₆ octahedron, angles 86 to 94°]", "Ce": "6 Se (4 at 2.91 and 2 at 2.94 Å) [CeSe₆ octahedron, angles 87 to 93°]", "Se1": "3 Ce at 2.94 Å and 3 Rb at 3.43 Å", "Se2": "2 Ce at 2.91 Å, 1 Tl at 2.95 Å and 2 Rb at 3.45 Å"}, "lowest_mixture_of_other_formulas": [{"formula": "RbCeSe2", "space_group": "R-3m", "share_of_atoms": 0.567, "formation_energy_eV_per_atom": -2.017, "structure_is_from": "the Materials Project"}, {"formula": "RbCe2Se6", "space_group": "Immm", "share_of_atoms": 0.225, "formation_energy_eV_per_atom": -1.583, "structure_is_by_analogy": true}, {"formula": "RbTlSe2", "space_group": "I4/mcm", "share_of_atoms": 0.133, "formation_energy_eV_per_atom": -0.816, "structure_is_by_analogy": true}, {"formula": "Tl4CeSe4", "space_group": "C2/m", "share_of_atoms": 0.075, "formation_energy_eV_per_atom": -0.947, "structure_is_from": "Alexandria"}], "energy_above_that_mixture_meV_per_atom": 72}, "notes_on_the_results": {"notes": ["Through its 6 Se, Tl shares edges with 6 Ce. Through its 6 Se, Ce shares edges with 2 Tl and 4 Ce. That count leaves out Rb.", "The magnetic order is undecided, since the lowest states are too close to rank with confidence."]}, "run_times": {"relaxation_and_ground_state": ["The learned potential PET-MAD, first guess at the structure, which DFT may not use (15 atoms): 11 s on 4 vCPUs (AMD EPYC).", "r²SCAN+rVV10 single point, 2 runs (15 atoms): 72 s (100 k-points, light settings) and 3.8 min (25 k-points, spin-polarised) on 4 vCPUs (Intel Xeon).", "r²SCAN+rVV10 single point, 7 runs (spin-polarised): from 54 s (15 atoms, 128 k-points, light settings) to 5.7 min (30 atoms, 108 k-points) on 16 vCPUs (Intel Xeon), summing to 21 min.", "r²SCAN+rVV10 single point (15 atoms, 6×6×6 k-mesh, spin-polarised): 23 min on 32 vCPUs (Intel Xeon).", "r²SCAN+rVV10 relaxation (15 atoms, 108 k-points, spin-polarised, 5 steps): 4.1 min on 16 vCPUs (Intel Xeon).", "r²SCAN+rVV10 single point, stopped by an error (15 atoms, 6×6×6 k-mesh, spin-polarised): 16 min on 16 vCPUs (Intel Xeon).", "r²SCAN+rVV10 relaxation (15 atoms, 6×6×6 k-mesh, spin-polarised, 2 steps): 2.2 min on 16 vCPUs (Intel Xeon).", "r²SCAN+rVV10 single point with band energies (15 atoms, 6×6×6 k-mesh, bands at 65 k-points, spin-polarised): 3.9 min on 16 vCPUs (Intel Xeon).", "r²SCAN+rVV10 single point with density of states (15 atoms, 50 k-points, 400-point k-mesh for the density of states, spin-polarised): 85 s on 16 vCPUs (Intel Xeon).", "r²SCAN+rVV10+SOC single point with density of states (15 atoms, 50 k-points, 400-point k-mesh for the density of states): 10 min on 16 vCPUs (Intel Xeon).", "Together these used 28 vCPU-hours."]}}